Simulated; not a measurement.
{"formula": "VZnGa2", "space_group": "I-4m2", "property": "relaxed structure and formation energy", "method": {"name": "r²SCAN", "program": "dft", "known_error": "On magnetic metals in our tests, it missed measured formation enthalpies by 0.08 eV per atom and volumes by 2% on average."}, "notes": ["A learned potential took the relaxation's first steps, and DFT finished it. No distortion of lower symmetry was looked for, except any that an order of spins or orbitals brings, so the crystal may be unstable against one.", "The hull is built from a list of measured and predicted phases of these elements, in the same method. Most of those were relaxed by a learned potential and then loosely by DFT, which in a few left the potential's cell as it was.", "In our tests the cohesive energies of 22 transition metals missed by 0.4 eV per atom on average, and a compound carries its elements' errors in proportion.", "The states at the Fermi level are averaged over about 0.1 eV.", "A label such as Ga1 counts that element's sites, in the structure's order.", "The formation energy is relative to bcc V, hcp Zn and α-Ga.", "Our list of phases has no other structure of this formula, so none was compared.", "r²SCAN can give a metal moments that are too large, or that the real one lacks, and can choose the wrong order."], "values": {"formation_energy_eV_per_atom": -0.151, "energy_above_hull_meV_per_atom": 87, "cohesive_energy_eV_per_atom": 3.11, "band_gap_eV": 0.0, "states_at_fermi_level_per_eV_per_atom": 0.34, "unenhanced_sommerfeld_coefficient_mJ_per_K2_per_mol_of_atoms": 0.8, "density_g_per_cm3": 7.37, "volume_Å3_per_atom": 14.4, "magnetic_order": "ferromagnetic", "kind_of_order_is_decided_in_this_method": true, "net_moment_μB_per_formula_unit": 1.01, "dimensions_of_bonding": 3, "is_polar": false, "nearest_neighbours_Å": {"V–Ga": 2.6, "Zn–Ga": 2.6}, "neighbours": {"V": "8 Ga (4 at 2.60 and 4 at 2.81 Å) and 4 Zn at 2.81 Å [cuboctahedron]", "Zn": "8 Ga (4 at 2.60 and 4 at 2.81 Å) and 4 V at 2.81 Å [cuboctahedron]", "Ga1": "4 V at 2.60 Å, 4 Zn at 2.81 Å and 4 Ga at 2.81 Å [cuboctahedron]", "Ga2": "4 Zn at 2.60 Å, 4 V at 2.81 Å and 4 Ga at 2.81 Å [cuboctahedron]"}, "shortest_distances_of_other_pairs_Å": {"V–V": 3.68, "Zn–Zn": 3.68}, "lowest_mixture_of_other_formulas": [{"formula": "V2Ga5", "space_group": "P4/mbm", "share_of_atoms": 0.583, "formation_energy_eV_per_atom": -0.305, "structure_is_from": "the Materials Project"}, {"formula": "VZn2Ga", "space_group": "P4/mmm", "share_of_atoms": 0.333, "formation_energy_eV_per_atom": -0.181, "structure_is_from": "Alexandria"}, {"formula": "Zn", "share_of_atoms": 0.083}], "energy_above_that_mixture_meV_per_atom": 87}, "structure": {"cell": {"a": 3.677, "c": 8.52}, "sites": [["V", "2a", 0, 0, 0], ["Zn", "2c", 0, 0.5, 0.25], ["Ga", "2b", 0, 0, 0.5], ["Ga", "2d", 0, 0.5, 0.75]], "relaxed_in": "r²SCAN", "before_relaxation": {"source": "a calculated one from the Alexandria database", "space_group": "I-4m2", "cell": {"a": 3.68, "c": 8.675}, "sites": [["V", "2a", 0, 0, 0], ["Zn", "2c", 0, 0.5, 0.25], ["Ga", "2b", 0, 0, 0.5], ["Ga", "2d", 0, 0.5, 0.75]]}}, "run_times": {"relaxation_and_ground_state": ["The learned potential PET-OMat, first guess at the structure, which DFT may not use (4 atoms): 7 s on 4 vCPUs (AMD EPYC).", "r²SCAN single point, 6 runs: from 5 s (4 atoms, 576 k-points, light settings) to 1.9 min (8 atoms, 288 k-points, spin-polarised, light settings) on 4 vCPUs (Intel Xeon), summing to 3.5 min.", "r²SCAN single point, 4 runs (spin-polarised): from 26 s (16 atoms, 144 k-points, light settings) to 3.2 min (16 atoms, 1,024 k-points) on 16 vCPUs, summing to 6.0 min.", "r²SCAN relaxation (4 atoms, 600 k-points, spin-polarised, 5 steps): 66 s on 4 vCPUs (Intel Xeon).", "r²SCAN relaxation, 5 runs (spin-polarised): from 37 s (4 atoms, 3,888 k-points, 4 steps) to 2.0 min (16 atoms, 180 k-points, 4 steps) on 16 vCPUs, summing to 6.6 min.", "r²SCAN single point with band energies (4 atoms, 4,096 k-points, bands at 336 k-points, spin-polarised): 26 s on 16 vCPUs (AMD EPYC).", "Together these used 3.8 vCPU-hours."]}}